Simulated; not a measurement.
{"formula": "Y4Si2O7S3", "space_group": "I4_1/amd", "property": "Seebeck coefficient against doping and temperature", "of": {"carriers": "holes"}, "method": {"name": "Boltzmann equation at a constant relaxation time, on HSE06's bands without spin–orbit coupling", "program": "The DFT code and BoltzTraP2 26.3.1", "known_error": "In our only tests with gaps over 1 eV in r²SCAN, on three oxides and TiCoSb, whose gaps reach 2.2 eV, it fell short of all 14 measured coefficients, typically by a third. Those tests were with spin–orbit coupling. Our tests had bands that were fitted to HSE06's levels at fewer k-points. Our checks add no k-points between the lines that a note describes, so a value can occasionally be off by several times what they show, above all where many bands cross near an edge, as in a supercell."}, "notes": ["Each mass is that of one parabolic band with as many holes and the same conductivity or Seebeck coefficient.", "The values without an axis are for grains of all orientations side by side.", "While one sign of carrier conducts, the coefficient depends on how the relaxation time changes with energy, and not on its length. The second set of values has scattering in proportion to the density of states, which in doped crystals missed measurements by more, nearly always falling short, and sometimes had the wrong sign.", "The highest power factor is sought among the dopings of 10¹⁷ to 10²¹ per cm³ that give the coefficient the carriers' own sign, and leave the Fermi level within 0.5 eV of the gap.", "Doping only moves the Fermi level in the static crystal's bands, which is crude at 10²¹ per cm³. Phonon drag and polarons are left out, and whether the crystal can be so doped or so heated isn't calculated.", "The remaining notes are on the crystal's structure and ground state.", "The gap in r²SCAN is typically 20 to 30% too narrow, by our tests."], "caution": "Some of these results are doubtful; see the notes after them.", "structure": {"origin_choice": 2, "cell": {"a": 11.674, "c": 13.638}, "sites": [["Y", "16g", 0.1718, 0.4218, 0.875], ["Y", "16h", 0, 0.0136, 0.3409], ["Si", "16h", 0, 0.1249, 0.0961], ["O", "8e", 0, 0.25, 0.1482], ["O", "16h", 0, 0.0178, 0.1738], ["O", "32i", 0.1224, 0.1089, 0.0415], ["S", "4a", 0, 0.75, 0.125], ["S", "4b", 0, 0.25, 0.375], ["S", "16f", 0.3535, 0, 0]], "relaxed_in": "r²SCAN", "starting_structure": "a measured one from the Crystallography Open Database"}, "values": {"net_doping_per_cm3": [1e+18, 1e+19, 1e+20, 1e+21], "seebeck_coefficient_microvolt_per_K": {"300 K": [515, 320, 154, 58], "600 K": [664, 467, 276, 118], "900 K": [729, 531, 334, 152]}, "seebeck_coefficient_with_scattering_by_density_of_states_microvolt_per_K": {"300 K": [445, 250, 75, -66], "600 K": [580, 382, 189, 31], "900 K": [656, 458, 263, 94]}, "seebeck_coefficient_by_axis_microvolt_per_K": {"a": {"300 K": [519, 325, 158, 56], "600 K": [670, 472, 281, 125], "900 K": [736, 538, 342, 161]}, "c": {"300 K": [506, 312, 148, 61], "600 K": [654, 457, 266, 103], "900 K": [713, 515, 318, 132]}}, "conductivity_over_relaxation_time_1e18_per_ohm_m_s": {"300 K": [0.019, 0.19, 1.5, 5.3], "600 K": [0.0071, 0.071, 0.65, 3.9], "900 K": [0.0043, 0.043, 0.42, 3.2]}, "conductivity_over_relaxation_time_by_axis_1e18_per_ohm_m_s": {"a": {"300 K": [0.018, 0.18, 1.4, 5.2], "600 K": [0.007, 0.07, 0.64, 4.0], "900 K": [0.0044, 0.044, 0.42, 3.3]}, "c": {"300 K": [0.021, 0.21, 1.6, 5.4], "600 K": [0.0073, 0.073, 0.66, 3.8], "900 K": [0.0042, 0.042, 0.4, 2.9]}}, "fermi_level_below_the_valence_band_top_eV": {"300 K": [-0.09, -0.03, 0.04, 0.13], "600 K": [-0.28, -0.16, -0.04, 0.1], "900 K": [-0.5, -0.32, -0.14, 0.06]}, "conductivity_mass_in_electron_masses": {"300 K": [1.5, 1.5, 1.9, 5.3], "600 K": [4.0, 4.0, 4.3, 7.2], "900 K": [6.5, 6.5, 6.8, 8.9]}, "seebeck_mass_in_electron_masses": {"300 K": [1.2, 1.2, 1.4, 2.0], "600 K": [1.9, 1.9, 1.9, 2.2], "900 K": [2.1, 2.1, 2.1, 2.1]}, "highest_power_factor_over_relaxation_time_1e10_W_per_m_K2_s": {"300 K": 3.5, "600 K": 6.4, "900 K": 7.6}, "doping_at_that_power_factor_per_cm3": {"300 K": 1e+20, "600 K": 4e+20, "900 K": 6e+20}, "seebeck_coefficient_at_that_power_factor_microvolt_per_K": {"300 K": 148, "600 K": 175, "900 K": 186}, "gap_of_these_bands_eV": 3.53}, "ground_state": {"method": "r²SCAN", "program": "dft", "energy_above_hull_meV_per_atom": 0, "magnetic_order": "none"}, "notes_on_the_results": {"notes": ["HSE06's levels were calculated at every k-point. A rough fit to them, from r²SCAN's bands, served only to choose the first of those k-points.", "The bands have a gap of 3.53 eV, against a gap of 2.97 eV in r²SCAN.", "Within 0.3 eV of their top, the valence bands have maxima at Γ (one valley) and at a point near k = (0, 0, 0.38) (2 valleys, 0.16 eV lower). Here k is in the reciprocal axes of the conventional cell. Valleys with a barrier of under 15 meV between them count as one. Where two bands cross, the interpolation can make the crossing look like a valley.", "These bands leave out spin–orbit coupling, which in so large a cell could need more than the 108 GiB of memory that we gave a run. It would change the coefficient wherever it splits or moves a band's edge. In the DFT code's r²SCAN, the bands have a gap of 2.96 eV with it, and a gap of 2.97 eV without.", "The sums count the calculated bands' states within 1.2 eV of the band edges, with BoltzTraP2's limit on the Fermi function's argument (fd._FD_XMAX) set to 60. For the second set, our script finds the mean squared velocity at each energy in bins of 0.005 meV, on up to eight randomly shifted k-meshes.", "BoltzTraP2 interpolated the bands from 285 k-points that symmetry leaves distinct, and misses further points near the edges by about 1 meV. The crystal's lattice planes lie up to 8.9 Å apart, so each k-point near a band edge was put on a line of 16 across the zone, at right angles to those planes. As a check, the sums were repeated with lines of half as many, with other random shifts. That changes the given tables of Seebeck coefficients and conductivities by 5% or less, with a coefficient's size taken as at least 86 μV/K and at most 500."]}, "run_times": {"this_property": ["r²SCAN single point with band energies, 3 runs (64 atoms, 16 k-points): from 12 s (bands at 3 k-points) to 51 s (bands at 12 k-points) on 16 vCPUs (Intel Xeon), summing to 1.8 min.", "Gaussian-process model of a hybrid's correction to the bands, 3 runs: 2 s each on 4 vCPUs (AMD EPYC), summing to 6 s.", "HSE06 single point with band energies, 4 runs (64 atoms, 4 k-points, light settings): from 45 s (bands at 1 k-point) to 2.0 min (bands at 6 k-points) on 16 vCPUs (Intel Xeon), summing to 5.9 min.", "HSE06 single point with band energies, 8 runs (64 atoms, 4 k-points, light settings): from 7.9 min (bands at 44 k-points) to 10 min (bands at 24 k-points) on 16 vCPUs (Intel Xeon), summing to 72 min.", "BoltzTraP2, band interpolation and Boltzmann transport, 2 runs (64 atoms, 22 bands): 18 s (141 irreducible k-points) and 19 s (285 irreducible k-points) on 4 vCPUs (AMD EPYC).", "BoltzTraP2, band interpolation and search for valleys (64 atoms, 22 bands, 20 irreducible k-points): 4 s on 4 vCPUs (AMD EPYC).", "Together these used 21 vCPU-hours."]}}